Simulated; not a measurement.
{"material": "amorphous H₃₈C₃₁Si₃₁ at 1.929 g/cm³", "family": "covalent amorphous films", "design": {"base": "C", "second": "H", "second_percent": 38, "third": "Si", "third_percent": 31, "fourth": null, "fourth_percent": 0, "packing": 86}, "nominal_atomic_percent": {"C": 31.0, "H": 38.0, "Si": 31.0}, "method": "One cell of this glass, which learned potentials quenched from the melt and DFT then relaxed. One cell's values scatter about the glass's. Springs hindered gas molecules from forming while it was hot, and where there is Si they also hinder any O from bonding to C or H. The density is an input. So fast a quench leaves far more dangling bonds than a real film has, and the composition may really crystallise or unmix. VASP then calculated the cells in r²SCAN+rVV10 at one k-point, without spin. A learned potential proposes how the ions follow a strain or a field, and directions in which it slides are pinned. That can leave one cell's modulus a fifth too high. The moduli are Voigt's averages, an upper bound. Neighbours are counted within 0.4 Å of the sum of their covalent radii but not across four-membered rings, and their means are over the atoms other than hydrogen. The mean bond length averages each kind of bond's median, and leaves out bonds to hydrogen. The formation energy is from the elements' crystals and molecules, with no correction. The electrons' responses are plain r²SCAN's. The spectrum is of independent electrons on a finer mesh, with the empty bands raised by HSE06's shift. The index is at 633 nm, from ε∞ in a finite field, with that spectrum's dispersion.", "check_against_measurements": {"summary": "Against measurements on deposited films, at their measured densities, this method's mean error, and its root-mean-square error in a change, were: Young's modulus 15% high and 31% (9 cases, and 4 with no value); index 31% high and 76% (10 cases, and 7 with no value); dielectric constant κ 4% low and 23% (13 cases, and 1 with no value). Over amorphous materials of all sorts, they were 1% high and 2% for 50 bond lengths, and 1% high and 13% for 53 coordination numbers. The index did no better than predicting no change. No formation energy or thermal conductivity was compared.", "properties": {"Young's modulus": {"bar": "missed, with an error in a change of 31%, against a bar of 22% and 143% for predicting no change", "least_change_taken_as_resolved": "37%"}, "dielectric constant κ": {"bar": "missed, with an error in a change of 23%, against a bar of 15% and 40% for predicting no change", "least_change_taken_as_resolved": "27%"}, "mean bond length": {"bar": "missed, with an error in a change of 2.7% among films, against a bar of 2% and 22% for predicting no change", "least_change_taken_as_resolved": "4%"}, "mean coordination number": {"bar": "missed, with an error in a change of 13% (15% among films), against a bar of 10% and 69% for predicting no change", "least_change_taken_as_resolved": "17%"}}, "failed": {"refractive index": "an error in a change of 76%, against a bar of 3.5% and 18% for predicting no change"}}, "atoms_in_the_cell": {"C": 42, "H": 52, "Si": 42}, "density_g_per_cm3": 1.929, "youngs_modulus_gpa": 96.624, "mean_coordination": 3.976, "mean_bond_length_angstrom": 1.902, "formation_energy_ev_per_atom": 0.029, "pressure_gpa": -2.781, "bulk_modulus_gpa": 53.025, "shear_modulus_gpa": 40.385, "hse06_gap_between_levels_at_gamma_ev": 0.564, "failures": ["It gave no response to a field. Its ε∞ was very uneven or far too large, as a level in the gap can make it, and is left out."], "structure_from_the_learned_potential": {"cubic_cell_side_angstrom": 11.434, "positions_angstrom": {"C": [[4.132, 0.075, 10.897], [3.971, 9.141, 4.07], [4.311, 5.431, 7.662], [7.447, 9.407, 9.391], [4.555, 7.59, 9.988], [8.285, 6.192, 3.482], [2.356, 7.624, 7.695], [4.757, 10.115, 11.023], [10.235, 10.946, 9.987], [10.091, 5.03, 8.446], [10.045, 7.374, 5.778], [7.182, 8.691, 5.053], [10.709, 10.877, 1.665], [8.496, 6.476, 1.985], [1.695, 8.937, 10.484], [7.765, 0.933, 10.67], [9.357, 9.391, 3.578], [11.086, 5.697, 3.257], [7.663, 0.411, 5.006], [9.271, 10.265, 6.98], [0.915, 8.618, 3.8], [11.181, 7.939, 1.301], [7.854, 9.635, 0.756], [5.813, 10.751, 2.842], [6.782, 0.667, 7.992], [2.933, 7.819, 1.291], [10.289, 2.063, 0.76], [9.999, 7.61, 9.763], [5.846, 8.063, 1.895], [9.387, 1.937, 8.034], [1.36, 4.179, 1.118], [7.345, 6.67, 10.938], [11.124, 1.481, 3.989], [7.31, 3.638, 0.926], [1.188, 6.217, 10.43], [4.477, 5.348, 0.493], [7.745, 6.9, 7.761], [8.382, 0.847, 2.253], [10.998, 8.257, 8.751], [5.184, 8.61, 7.59], [10.091, 5.137, 0.195], [4.688, 0.343, 5.595]], "H": [[10.839, 2.39, 4.51], [3.652, 8.773, 5.047], [4.78, 2.851, 1.729], [2.791, 3.934, 10.186], [5.109, 2.984, 10.8], [1.15, 6.359, 5.408], [4.568, 3.998, 5.307], [7.2, 3.184, 9.175], [0.068, 0.433, 7.528], [6.682, 0.865, 10.853], [9.277, 3.778, 2.697], [3.206, 0.369, 3.348], [9.114, 4.742, 8.882], [1.019, 0.622, 11.196], [6.644, 10.113, 6.735], [8.958, 1.986, 7.02], [3.498, 6.138, 5.128], [7.249, 5.927, 3.727], [3.788, 4.823, 8.41], [2.331, 5.703, 3.137], [10.951, 0.636, 4.661], [5.77, 5.082, 9.612], [5.345, 5.098, 7.708], [2.882, 11.119, 7.578], [10.938, 3.398, 6.411], [7.175, 5.988, 8.001], [2.326, 4.305, 6.142], [3.313, 0.072, 10.175], [0.305, 9.426, 6.485], [1.973, 6.923, 6.956], [8.6, 5.001, 6.235], [0.175, 3.384, 10.321], [5.861, 6.598, 5.884], [3.645, 1.926, 7.605], [2.28, 10.199, 2.212], [4.661, 9.328, 6.955], [1.412, 3.684, 3.861], [7.332, 3.715, 2.025], [6.155, 1.997, 3.372], [0.56, 2.909, 8.415], [8.425, 1.17, 5.199], [5.862, 0.458, 8.56], [1.038, 9.299, 4.654], [3.716, 0.423, 0.411], [2.094, 1.19, 5.911], [0.764, 1.523, 3.804], [2.293, 8.625, 7.27], [9.603, 3.992, 4.947], [10.091, 8.111, 10.743], [4.827, 0.843, 10.563], [1.072, 10.549, 8.588], [4.373, 6.212, 3.132]], "Si": [[11.237, 3.626, 0.309], [0.299, 9.805, 9.598], [10.507, 8.786, 7.008], [2.432, 4.891, 11.274], [4.294, 11.02, 3.978], [8.708, 7.786, 4.412], [5.819, 8.949, 3.606], [5.378, 3.674, 0.65], [8.254, 5.264, 0.508], [0.138, 6.999, 4.55], [3.648, 4.949, 5.979], [5.936, 9.848, 1.149], [10.364, 6.398, 1.624], [7.494, 7.747, 1.067], [5.534, 6.155, 10.599], [10.753, 5.878, 10.062], [8.489, 10.173, 5.148], [11.012, 0.415, 0.067], [9.555, 4.806, 3.73], [6.284, 0.494, 6.223], [3.301, 0.804, 6.686], [10.163, 0.221, 8.104], [2.549, 8.863, 2.824], [3.45, 8.724, 11.107], [1.225, 7.631, 0.361], [4.404, 6.757, 1.759], [10.242, 1.131, 2.401], [10.691, 3.329, 7.867], [5.564, 9.107, 9.469], [1.319, 7.594, 9.184], [9.268, 6.074, 6.999], [4.079, 7.225, 8.191], [6.516, 7.756, 6.557], [8.885, 10.457, 2.044], [7.626, 10.371, 7.848], [8.372, 1.959, 0.712], [7.801, 1.835, 9.01], [6.925, 0.734, 3.317], [8.14, 7.614, 9.459], [11.051, 9.251, 2.57], [8.384, 10.533, 10.598], [1.253, 4.738, 2.824]]}}, "structure_relaxed_by_dft": {"cubic_cell_side_angstrom": 11.434, "positions_angstrom": {"C": [[4.133, 0.109, 10.928], [3.979, 9.13, 4.075], [4.329, 5.462, 7.638], [7.45, 9.413, 9.4], [4.569, 7.612, 9.995], [8.271, 6.185, 3.488], [2.362, 7.627, 7.695], [4.756, 10.137, 11.012], [10.236, 10.949, 9.981], [10.116, 5.049, 8.44], [10.046, 7.377, 5.775], [7.188, 8.706, 5.048], [10.701, 10.853, 1.658], [8.478, 6.478, 1.982], [1.684, 8.938, 10.499], [7.776, 0.945, 10.671], [9.368, 9.391, 3.581], [11.064, 5.716, 3.251], [7.647, 0.415, 5.01], [9.283, 10.272, 6.981], [0.93, 8.594, 3.806], [11.221, 7.903, 1.363], [7.828, 9.64, 0.761], [5.792, 10.764, 2.84], [6.791, 0.668, 8.002], [2.936, 7.812, 1.294], [10.292, 2.049, 0.776], [10.017, 7.616, 9.804], [5.83, 8.055, 1.893], [9.398, 1.951, 8.036], [1.331, 4.249, 1.064], [7.344, 6.668, 10.933], [11.126, 1.434, 4.008], [7.309, 3.627, 0.923], [1.213, 6.21, 10.455], [4.458, 5.336, 0.466], [7.764, 6.926, 7.762], [8.371, 0.84, 2.259], [11.002, 8.258, 8.765], [5.188, 8.644, 7.594], [10.091, 5.113, 0.181], [4.677, 0.324, 5.618]], "H": [[10.875, 2.354, 4.536], [3.647, 8.73, 5.039], [4.782, 2.829, 1.721], [2.791, 3.884, 10.177], [5.112, 2.959, 10.783], [1.137, 6.298, 5.402], [4.615, 4.105, 5.23], [7.195, 3.208, 9.178], [0.089, 0.419, 7.509], [6.685, 0.891, 10.851], [9.301, 3.78, 2.659], [3.168, 0.367, 3.391], [9.13, 4.762, 8.876], [1.017, 0.627, 11.216], [6.673, 10.091, 6.727], [8.958, 2.004, 7.022], [3.502, 6.238, 5.118], [7.225, 5.939, 3.729], [3.785, 4.848, 8.373], [2.346, 5.675, 3.176], [10.92, 0.587, 4.678], [5.77, 5.102, 9.577], [5.362, 5.119, 7.69], [2.839, 11.0, 7.554], [10.937, 3.423, 6.381], [7.182, 6.014, 7.997], [2.36, 4.347, 6.066], [3.281, 0.114, 10.24], [0.313, 9.416, 6.491], [1.98, 6.911, 6.963], [8.614, 5.002, 6.229], [0.168, 3.312, 10.291], [5.866, 6.62, 5.888], [3.63, 1.802, 7.703], [2.275, 10.201, 2.222], [4.67, 9.341, 6.922], [1.295, 3.617, 3.731], [7.327, 3.715, 2.026], [6.153, 2.025, 3.37], [0.585, 2.93, 8.39], [8.397, 1.197, 5.194], [5.881, 0.434, 8.585], [1.059, 9.295, 4.65], [3.763, 0.448, 0.469], [2.086, 1.176, 5.958], [0.77, 1.428, 3.815], [2.277, 8.634, 7.271], [9.582, 3.964, 4.945], [10.091, 8.137, 10.789], [4.826, 0.874, 10.571], [1.094, 10.585, 8.612], [4.366, 6.167, 3.128]], "Si": [[11.199, 3.587, 0.261], [0.307, 9.825, 9.598], [10.504, 8.789, 7.015], [2.515, 4.907, 11.224], [4.282, 11.019, 3.993], [8.7, 7.788, 4.416], [5.828, 8.954, 3.603], [5.38, 3.652, 0.636], [8.233, 5.256, 0.501], [0.128, 7.001, 4.583], [3.681, 5.022, 5.94], [5.925, 9.858, 1.154], [10.321, 6.361, 1.611], [7.472, 7.752, 1.061], [5.536, 6.161, 10.581], [10.758, 5.882, 10.055], [8.492, 10.191, 5.157], [11.003, 0.403, 0.064], [9.522, 4.787, 3.731], [6.28, 0.465, 6.239], [3.283, 0.729, 6.723], [10.174, 0.231, 8.082], [2.563, 8.862, 2.831], [3.473, 8.731, 11.116], [1.279, 7.614, 0.361], [4.405, 6.742, 1.764], [10.22, 1.121, 2.422], [10.705, 3.342, 7.845], [5.559, 9.141, 9.47], [1.324, 7.603, 9.181], [9.271, 6.082, 6.999], [4.094, 7.251, 8.186], [6.526, 7.78, 6.56], [8.861, 10.453, 2.043], [7.636, 10.369, 7.855], [8.365, 1.942, 0.718], [7.799, 1.852, 9.011], [6.913, 0.748, 3.325], [8.147, 7.629, 9.469], [11.045, 9.283, 2.626], [8.376, 10.541, 10.603], [1.224, 4.785, 2.81]]}}, "run_times": ["melt and quenches on learned NEPs in LAMMPS, and an anneal on PET-MAD-S 1.6, 6 runs (136 to 138 atoms): 5,740 to 8,972 s each on 4 vCPUs (AMD EPYC).", "r²SCAN+rVV10 relaxation in VASP, 6 runs (136 to 138 atoms): 414 to 1,141 s each on 16 vCPUs (AMD EPYC, Intel Xeon).", "r²SCAN response to a field in VASP, 3 runs (136 to 138 atoms): 1,172 to 1,485 s each on 16 vCPUs (AMD EPYC, Intel Xeon).", "r²SCAN+rVV10 force constants in VASP, 2 runs (136 atoms): 523 to 644 s each on 16 vCPUs (AMD EPYC, Intel Xeon).", "r²SCAN+rVV10 elastic constants in VASP, 6 runs (136 to 138 atoms): 794 to 1,250 s each on 16 vCPUs (AMD EPYC, Intel Xeon).", "HSE06 levels in VASP, 4 runs (136 to 138 atoms): 56 to 602 s each on 16 vCPUs (AMD EPYC).", "r²SCAN optical spectrum in VASP, 4 runs (136 to 138 atoms): 377 to 577 s each on 16 vCPUs (AMD EPYC, Intel Xeon).", "r²SCAN response to a field in VASP, with no result: 89 s on 16 vCPUs (AMD EPYC).", "r²SCAN response to a field in VASP (again, by damped steps, as the Born charges had missed their sum rule) (138 atoms): 1,313 s on 16 vCPUs (AMD EPYC).", "r²SCAN+rVV10 force constants in VASP, with no result: 1,030 s on 16 vCPUs (AMD EPYC)."]}